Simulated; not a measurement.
{"formula": "ReBe22", "space_group": "Fd-3m", "property": "phonon spectrum", "method": {"name": "harmonic phonons by finite displacements in r²SCAN", "program": "The DFT code for the forces and phonopy 4.13 for the interpolation, with our own scripts for the force constants and sums", "known_error": "In our tests on crystals that r²SCAN makes metals without moments, the entropy at 298 K was typically 2% from the measured one and at worst 13% too low (13 crystals), the highest optical frequency at Γ, without any longitudinal shift, typically 4% and at worst 14% (14), and the zone's boundary wasn't tested."}, "notes": ["The force constants are from frozen waves at 3 distinct wavevectors, on a superlattice that is at least 16 Å across.", "The electrons are smeared by 0.15 eV, which weakens any anomaly that comes from the Fermi surface.", "The sums over the modes are given whether or not the crystal survives to each temperature, and leave out anharmonicity, thermal expansion and the electrons' part.", "The k-points can move a metal's low modes far: in our tests a denser mesh raised one by half in one metal, and made a large imaginary one real in another.", "An instability that the Fermi surface causes between the calculated wavevectors could be missed, as could a weak one to a uniform strain.", "The Debye temperature is that of a Debye spectrum with the same mean frequency, and can lie far from the usual one, which rests on the sound waves.", "The dispersion's lines are in the reciprocal axes of the conventional cell, and run from Γ up to the wave that doubles the primitive cell. A point with * is interpolated, which is least sure for the lowest branches, and can make a real mode imaginary. Only the lowest and the highest modes are listed, and … stands for the rest.", "The values leave out spin–orbit coupling."], "structure": {"origin_choice": 2, "cell": {"a": 11.484}, "sites": [["Re", "8a", 0.125, 0.125, 0.125], ["Be", "16c", 0, 0, 0], ["Be", "16d", 0.5, 0.5, 0.5], ["Be", "48f", 0.4898, 0.125, 0.125], ["Be", "96g", 0.0595, 0.0595, 0.3243]], "relaxed_in": "r²SCAN", "starting_structure": "a calculated one from the Materials Project"}, "values": {"has_imaginary_modes": false, "highest_frequency_cm-1": 921, "optical_frequencies_at_gamma_cm-1": [159, 159, 159, 217, 217, 217, 218, 256, 256, 256, 278, 278, 278, 289, 289, 289, 315, 315, 333, 333, 333, 340, 340, 340, 351, 351, 356, 356, 356, 368, 368, 368, 379, 379, 392, 392, 392, 401, 401, 401, 414, 414, 414, 418, 418, 425, 425, 425, 431, 455, 455, 462, 462, 462, 469, 469, 469, 478, 478, 478, 491, 491, 491, 499, 499, 499, 512, 519, 519, 519, 519, 519, 519, 524, 524, 524, 527, 527, 527, 545, 545, 559, 559, 559, 565, 565, 565, 565, 565, 576, 582, 582, 582, 583, 599, 599, 599, 606, 606, 606, 615, 615, 619, 619, 629, 629, 630, 630, 630, 646, 646, 646, 654, 654, 654, 656, 668, 673, 673, 673, 711, 711, 711, 715, 727, 727, 727, 745, 760, 802, 802, 802, 921, 921, 921], "frequencies_at_zone_boundary_cm-1": {"L": [127, 127, 147, 147, 152, 159, 205, 214, 214, 256, 267, 269, 269, 286, 286, 291, 291, 292, 297, 297, 312, 312, 318, 319, 325, 325, 334, 334, 349, 354, 354, 360, 363, 363, 373, 378, 378, 386, 388, 388, 390, 405, 406, 408, 408, 424, 424, 439, 439, 439, 440, 440, 449, 449, 450, 452, 452, 458, 461, 461, 469, 469, 488, 490, 490, 495, 495, 508, 508, 508, 510, 510, 511, 518, 518, 519, 519, 521, 521, 536, 542, 542, 543, 543, 547, 550, 550, 551, 551, 552, 552, 576, 577, 577, 579, 579, 579, 579, 583, 606, 606, 610, 614, 614, 615, 621, 621, 631, 631, 634, 637, 637, 651, 653, 654, 654, 663, 673, 679, 679, 681, 681, 682, 695, 712, 712, 715, 723, 732, 756, 756, 767, 767, 801, 838, 884, 916, 916], "X": [141, 141, 146, 146, 154, 154, 240, 240, 243, 243, 270, 270, 271, 271, 278, 278, 286, 286, 310, 310, 312, 312, 328, 328, 336, 336, 338, 338, 338, 338, 343, 343, 358, 358, 364, 364, 368, 368, 390, 390, 400, 400, 413, 413, 415, 415, 428, 428, 429, 429, 433, 433, 437, 437, 465, 465, 468, 468, 477, 477, 486, 486, 486, 486, 487, 487, 494, 494, 503, 503, 509, 509, 510, 510, 520, 520, 523, 523, 523, 523, 527, 527, 541, 541, 549, 549, 552, 552, 552, 552, 563, 563, 575, 575, 587, 587, 596, 596, 596, 596, 600, 600, 607, 607, 609, 609, 615, 615, 627, 627, 640, 640, 650, 650, 663, 663, 677, 677, 686, 686, 690, 690, 696, 696, 698, 698, 716, 716, 754, 754, 763, 763, 779, 779, 864, 864, 910, 910]}, "dispersion_cm-1": {"(ζ, 0, 0)": {"ζ = 0": [0, 0, 0, 159, 159, 159, 217, 217, 217, 218, 256, 256, 256, 277, 277, 277, 289, 289, 289, 315, 315, 333, 333, 333, 340, 340, 340, 351, 351, 356, 356, 356, 368, 368, 368, 379, 379, 392, 392, 392, "…", 727, 727, 727, 745, 760, 802, 802, 802, 921, 921, 921], "ζ = 1/2*": [94, 94, 121, 157, 157, 159, 219, 227, 227, 248, 255, 259, 259, 269, 276, 276, 293, 294, 294, 306, 311, "…", 790, 795, 795, 804, 907, 916, 916], "ζ = 1": [141, 141, 146, 146, 154, 154, 240, 240, 243, 243, 270, 270, 271, 271, 278, 278, 286, 286, 310, 310, 312, 312, 328, 328, 336, 336, 338, 338, 338, 338, "…", 754, 754, 763, 763, 779, 779, 864, 864, 910, 910]}, "(ζ, ζ, 0)": {"ζ = 0": [0, 0, 0, 159, 159, 159, 217, 217, 217, 218, 256, 256, 256, 277, 277, 277, 289, 289, 289, 315, 315, 333, 333, 333, 340, 340, 340, 351, 351, 356, 356, 356, 368, 368, 368, 379, 379, 392, 392, 392, "…", 727, 727, 727, 745, 760, 802, 802, 802, 921, 921, 921], "ζ = 1/2*": [117, 121, 144, 153, 157, 157, 214, 220, 241, 248, 251, 261, 270, 278, 279, "…", 794, 830, 893, 912, 916], "ζ = 1": [141, 141, 146, 146, 154, 154, 240, 240, 243, 243, 270, 270, 271, 271, 278, 278, 286, 286, 310, 310, 312, 312, 328, 328, 336, 336, 338, 338, 338, 338, "…", 754, 754, 763, 763, 779, 779, 864, 864, 910, 910]}, "(ζ, ζ, ζ)": {"ζ = 0": [0, 0, 0, 159, 159, 159, 217, 217, 217, 218, 256, 256, 256, 277, 277, 277, 289, 289, 289, 315, 315, 333, 333, 333, 340, 340, 340, 351, 351, 356, 356, 356, 368, 368, 368, 379, 379, 392, 392, 392, "…", 727, 727, 727, 745, 760, 802, 802, 802, 921, 921, 921], "ζ = 1/4*": [82, 82, 112, 157, 157, 161, 214, 217, 217, 248, 255, 257, 257, 269, 279, 279, 291, 291, 295, 311, 311, 323, 323, "…", 792, 792, 798, 801, 908, 919, 919], "ζ = 1/2": [127, 127, 147, 147, 152, 159, 205, 214, 214, 256, 267, 269, 269, 286, 286, 291, 291, 292, 297, 297, 312, 312, 318, "…", 767, 767, 801, 838, 884, 916, 916]}}, "density_of_states": {"bin_width_cm-1": 50, "percent_of_modes": [0, 0, 2, 2, 2, 7, 9, 7, 9, 10, 14, 10, 10, 7, 5, 3, 1, 1, 2]}, "mean_frequency_cm-1": 494, "mean_frequency_by_element_cm-1": {"Re": 160, "Be": 509}, "debye_temperature_of_the_mean_frequency_K": 947, "widest_gap_cm-1": 44, "branch_groups": [{"branches": 6, "range_cm-1": [0, 161], "kinetic_energy_percent": {"Re": 87, "Be": 13}}, {"branches": 132, "range_cm-1": [205, 921], "kinetic_energy_percent": {"Be": 99}}], "zero_point_energy_meV_per_atom": 91.9, "vibrational_free_energy_meV_per_atom": {"50 K": 92, "100 K": 92, "200 K": 89, "298 K": 80, "600 K": 25, "1000 K": -101}, "vibrational_entropy_J_per_K_mol_atoms": {"50 K": 0.1, "100 K": 1.0, "200 K": 5.3, "298 K": 10.5, "600 K": 24.1, "1000 K": 35.8}, "isochoric_heat_capacity_J_per_K_mol_atoms": {"50 K": 0.4, "100 K": 2.8, "200 K": 10.4, "298 K": 15.8, "600 K": 22.0, "1000 K": 23.8}, "isochoric_specific_heat_at_298_K_J_per_g_K": 0.947, "mean_on_site_force_constant_N_per_m": {"Re": 314, "Be": 151}, "rms_displacement_along_one_axis_at_298_K_Å": {"Re": 0.045, "Be": 0.077}, "rms_displacement_along_one_axis_at_0_K_Å": {"Re": 0.025, "Be": 0.064}}, "ground_state": {"method": "r²SCAN", "program": "dft", "energy_above_hull_meV_per_atom": 0, "magnetic_order": "none"}, "notes_on_the_results": {"notes": ["The zone's boundary is listed only where a wave doubles the cell. The softest mode there has 83% of its kinetic energy on Re and 17% on Be, and moves the atoms mostly across the wavevector. Re moves furthest."]}, "run_times": {"this_property": ["r²SCAN single point, 36 runs: from 4 s (46 atoms, 6×6×6 k-mesh) to 2.8 min (92 atoms, 108 k-points) on 16 vCPUs, summing to 41 min.", "phonopy, phonon spectrum and thermal properties from given force constants (46 atoms): 3 s on 4 vCPUs (Intel Xeon).", "phonopy, phonon density of states from given force constants (46 atoms): 2 s on 4 vCPUs (Intel Xeon).", "phonopy, phonon dispersion from given force constants (46 atoms): 1 s on 4 vCPUs (Intel Xeon).", "Together these used 11 vCPU-hours."]}}